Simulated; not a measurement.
{"formula": "CrIr2Pd", "space_group": "R-3m", "property": "magnetic ground state among collinear orders", "method": {"name": "r²SCAN", "program": "dft", "known_error": "On metals of V to Ni other than oxides and halides in our tests, it told rightly whether a magnet has a net moment or is an antiferromagnet in 82 of 96, made strong magnets' net moments 14% too large on average, and gave moments to 13 of 22 that have no magnetic order. Its competing phases and elements may have used any of our builds. Put on one zero, their energies agreed within 0.13 meV per atom in nine of ten, but about one magnetic run in fifty ended in another state."}, "notes": ["The moments are spins alone, and a site's is that within a sphere whose radius is about 0.4 of its atom's shortest bond.", "The values with spin–orbit coupling rest on a further run, with no atom moved and the spins started along c. All the others leave it out.", "r²SCAN puts the magnetic metals Cr, Fe and Co too low in energy beside many of their compounds, so one that has been made can seem unstable, most of all where that element is among its competing phases.", "Plain r²SCAN's moments in the antiferromagnetic metals that we tested were about right where the measured ones are large, but 1 to 2 μB too high where those are about 2 μB or less. Plain r²SCAN also gives moments, small or large, to many metals that have no magnetic order."], "caution": "Some of these results are doubtful; see the notes after them.", "values": {"magnetic_order": "antiferromagnetic", "kind_of_order_is_decided_in_this_method": true, "net_moment_μB_per_formula_unit": 0.0, "site_moments_μB": {"Cr": [2.35, -2.35], "Ir": [0.09, -0.09]}, "with_spin_orbit": {"sizes_of_spin_moments_μB": {"Cr": 2.34}}, "without_it_on_the_same_k_points": {"sizes_of_spin_moments_μB": {"Cr": 2.35}}, "list_of_orders": [{"order": "the ground state's order (spins opposed in 2/3 of the Cr–Cr pairs at 2.73 Å, 2/3 at 4.73 Å and 1/3 at 8.89 Å)", "energy_meV_per_magnetic_atom": -276}, {"order": "spins opposed in 2/3 of the Cr–Cr pairs at 2.73 Å, 2/3 at 4.73 Å and half at 8.89 Å", "energy_meV_per_magnetic_atom": -267}, {"order": "spins opposed in 2/3 of the Cr–Cr pairs at 2.73 Å, 2/3 at 4.73 Å and 2/3 at 8.89 Å", "energy_meV_per_magnetic_atom": -262}, {"order": "spins opposed in 2/3 of the Cr–Cr pairs at 2.73 Å, 1/3 at 4.73 Å and half at 8.89 Å", "energy_meV_per_magnetic_atom": -241}, {"order": "parallel spins", "energy_meV_per_magnetic_atom": 0}]}, "structure": {"cell": {"a": 2.716, "c": 26.403}, "sites": [["Cr", "3a", 0, 0, 0], ["Ir", "6c", 0, 0, 0.2555], ["Pd", "3b", 0, 0, 0.5]], "relaxed_in": "r²SCAN", "starting_structure": "a calculated one from the Alexandria database"}, "ground_state": {"method": "r²SCAN", "program": "dft", "energy_above_hull_meV_per_atom": 109}, "notes_on_the_results": {"notes": ["By their coarse meshes of k-points, the list's energies can be several meV off.", "Spins are opposed in 2/3 of the Cr–Cr pairs at 2.72 Å. The spins form alternating (101) layers, 2.3 Å apart.", "This is the lowest state found from nine collinear starts. The list's distances and energies, per Cr, are from rougher runs with fewer k-points, on the structure relaxed from parallel spins. With the two compared states relaxed and with the full k-points, this state lies 293 meV per Cr below parallel spins. The list leaves out further states, from −230 up.", "In its magnetic order, a distortion strains the crystal by up to 0.8% and shifts atoms by up to 0.02 Å, which is averaged out in the structure that is given."]}}